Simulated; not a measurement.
{"formula": "HoSe2", "space_group": "P4/nmm", "property": "Seebeck coefficient against doping and temperature", "of": {"carriers": "holes"}, "method": {"name": "Boltzmann equation at a constant relaxation time, on r²SCAN's bands with spin–orbit coupling", "program": "VASP 6.6.1 and BoltzTraP2 26.3.1", "known_error": "In our tests on six undoped semimetals at 300 K, it had the wrong sign in four, and missed the measured coefficients by 9 to 177 μV/K. In later tests with our DFT code on ScAs and WSi₂, whose bands overlap by over 1 eV, it had the right signs, and missed their small coefficients by up to 7 μV/K. Our only test on a doped crystal whose bands overlap by over 0.1 eV in r²SCAN was Cu₃SbSe₄, which is really a semiconductor, and there it missed measured coefficients by up to 340 μV/K."}, "notes": ["The bands are VASP's, with its own PAW files, since our DFT code can't give spin–orbit coupling with the PAW files that we made to hold 4f in the core. So their gap without the coupling can differ from the ground state's.", "Each mass is that of one parabolic band with as many holes and the same conductivity or Seebeck coefficient. Those are of the holes alone, and count the undoped crystal's own among them. The Seebeck mass is null where no such band was found.", "While one sign of carrier conducts, the coefficient depends on how the relaxation time changes with energy, and not on its length. The second set of values has scattering in proportion to the density of states, which in doped crystals missed measurements by more, nearly always falling short, and sometimes had the wrong sign. Among undoped semimetals it had the measured sign in CoSi, NbP, NbAs, TaAs and ScAs, but on r²SCAN's bands not in Fe₂VAl.", "Doping only moves the Fermi level in the static crystal's bands, which is crude at 10²¹ per cm³. Phonon drag and polarons are left out, and whether the crystal can be so doped or so heated isn't calculated.", "The remaining notes are on the crystal's structure and ground state.", "A real form can lie above another if it is made at high pressure or temperature. DFT can also misrank two forms, as r²SCAN puts rutile above anatase, and hcp Co above bcc.", "Ho is calculated as trivalent, with its 4f electrons held in the core, so their moment and levels are left out. Its PAW file is pslibrary's, regenerated with an added f projector that was set by agreement with VASP."], "caution": "Some of these results are doubtful; see the notes after them.", "structure": {"origin_choice": 2, "cell": {"a": 4.048, "c": 8.239}, "sites": [["Ho", "2c", 0.25, 0.25, 0.2731], ["Se", "2a", 0.75, 0.25, 0], ["Se", "2c", 0.25, 0.25, 0.6303]], "relaxed_in": "r²SCAN", "starting_structure": "a calculated one from the Materials Project"}, "values": {"net_doping_per_cm3": [1e+18, 1e+19, 1e+20, 1e+21], "seebeck_coefficient_microvolt_per_K": {"300 K": [0, 0, 1, -1], "600 K": [1, 1, 1, 0], "900 K": [1, 1, 1, 0]}, "seebeck_coefficient_with_scattering_by_density_of_states_microvolt_per_K": {"300 K": [1, 1, 1, 0], "600 K": [4, 4, 3, 0], "900 K": [6, 6, 6, 1]}, "seebeck_coefficient_by_axis_microvolt_per_K": {"a": {"300 K": [0, 0, 1, -1], "600 K": [1, 1, 1, 0], "900 K": [1, 1, 1, 0]}, "c": {"300 K": [6, 6, 6, 10], "600 K": [-2, -1, 2, 19], "900 K": [-17, -16, -11, 25]}}, "conductivity_over_relaxation_time_1e18_per_ohm_m_s": {"300 K": [600, 600, 600, 600], "600 K": [600, 600, 600, 600], "900 K": [590, 590, 590, 600]}, "conductivity_over_relaxation_time_by_axis_1e18_per_ohm_m_s": {"a": {"300 K": [890, 890, 890, 890], "600 K": [890, 890, 890, 890], "900 K": [890, 890, 890, 890]}, "c": {"300 K": [2.5, 2.5, 2.5, 2.9], "600 K": [2.6, 2.6, 2.6, 3.0], "900 K": [2.8, 2.8, 2.8, 3.1]}}, "undoped_seebeck_coefficient_microvolt_per_K": {"300 K": 0, "600 K": 1, "900 K": 1}, "undoped_seebeck_coefficient_with_scattering_by_density_of_states_microvolt_per_K": {"300 K": 1, "600 K": 4, "900 K": 6}, "undoped_seebeck_coefficient_by_axis_microvolt_per_K": {"a": {"300 K": 0, "600 K": 1, "900 K": 1}, "c": {"300 K": 6, "600 K": -2, "900 K": -17}}, "undoped_conductivity_over_relaxation_time_1e18_per_ohm_m_s": {"300 K": 600, "600 K": 600, "900 K": 590}, "undoped_conductivity_over_relaxation_time_by_axis_1e18_per_ohm_m_s": {"a": {"300 K": 890, "600 K": 890, "900 K": 890}, "c": {"300 K": 2.5, "600 K": 2.6, "900 K": 2.8}}, "undoped_carriers_of_each_sign_per_cm3": {"300 K": 3.8e+21, "600 K": 3.8e+21, "900 K": 3.8e+21}, "fermi_level_below_the_valence_band_top_eV": {"300 K": [2.47, 2.47, 2.49, 2.64], "600 K": [2.47, 2.47, 2.49, 2.64], "900 K": [2.47, 2.47, 2.49, 2.64]}, "conductivity_mass_in_electron_masses": {"300 K": [0.37, 0.37, 0.38, 0.39], "600 K": [0.37, 0.37, 0.37, 0.39], "900 K": [0.37, 0.37, 0.38, 0.39]}, "seebeck_mass_in_electron_masses": {"300 K": [null, null, 0.39, null], "600 K": [0.33, 0.33, 0.33, 0.29], "900 K": [0.34, 0.34, 0.33, 0.3]}, "highest_power_factor_over_relaxation_time_1e10_W_per_m_K2_s": {"300 K": 0.076, "600 K": 0.041, "900 K": 0.11}, "doping_at_that_power_factor_per_cm3": {"300 K": 2e+20, "600 K": 1e+17, "900 K": 1e+17}, "seebeck_coefficient_at_that_power_factor_microvolt_per_K": {"300 K": 1, "600 K": 1, "900 K": 1}, "overlap_of_these_bands_eV": 4.78}, "ground_state": {"method": "r²SCAN", "program": "our DFT code", "energy_above_hull_meV_per_atom": 49, "magnetic_order_without_4f_moments": "none"}, "notes_on_the_results": {"notes": ["The undoped crystal's own electrons and holes change the coefficient by 10 μV/K or more up to 10²⁰ per cm³ at 300 K, up to 10²¹ at 600 K and up to 10²¹ at 900 K, and the second set's often at heavier doping and lower temperature too. Those values hang on the overlap, and on giving electrons and holes the same relaxation time. r²SCAN can close a real gap.", "The bands have an overlap of 4.78 eV, against an overlap of 4.81 eV without spin–orbit coupling. A narrow gap or an overlap can change much with the method, and these results with it. The 4f electrons of Ho are held in the core. That leaves out their moments, which would scatter the carriers, and their levels, which may lie in the gap and trap them.", "Within 0.3 eV of their top, the valence bands have maxima at A (one valley) and at a point near k = (0.5, 0.5, 0.08) (2 valleys). Here k is in the reciprocal axes of the conventional cell. Valleys with a barrier of under 15 meV between them count as one.", "BoltzTraP2 interpolated the bands from 736 k-points that symmetry leaves distinct, and misses further points in and around the overlap by about 11 meV.", "If the real crystal has a gap, even HSE06 may leave it too narrow or closed, since the structure was relaxed without one, which can move the bonds that set it.", "The undoped values hang on the overlap, and the coefficient above all on the assumption that electrons and holes have the same relaxation time.", "The values without an axis are for grains of all orientations side by side. It can conduct under 5% as well along c as it does at best, so the coefficient there is of little use, and a few carriers of the other sign can set it.", "The highest power factor is sought among the dopings of 10¹⁷ to 10²¹ per cm³ that give the coefficient the carriers' own sign, and leave the Fermi level within 0.5 eV of the overlap. At 600 and 900 K it is still rising at one of those limits. At 300, 600 and 900 K its coefficient is under 100 μV/K in size, so the carriers' own conduction of heat would leave a poor thermoelectric.", "The remaining notes are on the crystal's structure and ground state.", "Another structure of this formula, one built by analogy with a form of PmSe₂, in space group P2_1/c, lies 17 meV per atom below the crystal."]}, "run_times": {"this_property": ["VASP, r²SCAN single point, 2 runs (6 atoms): 30 s (75 k-points, light settings) and 85 s (384 k-points) on 4 vCPUs (AMD EPYC).", "VASP, r²SCAN single point with band energies (6 atoms, 384 k-points, bands at 108 k-points): 2.5 min on 4 vCPUs (AMD EPYC).", "VASP, r²SCAN+SOC single point with band energies, 4 runs (6 atoms, 384 k-points): from 8.3 min (bands at 40 k-points) to 17 min (bands at 248 k-points) on 16 vCPUs, summing to 56 min.", "BoltzTraP2, band interpolation and Boltzmann transport (6 atoms, 15 bands, 736 irreducible k-points): 26 s on 4 vCPUs (Intel Xeon).", "BoltzTraP2, band interpolation and search for valleys (6 atoms, 15 bands, 736 irreducible k-points): 17 s on 4 vCPUs (Intel Xeon).", "Together these used 15 vCPU-hours."]}}